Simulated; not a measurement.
{"subject": "Diffusion of P in place of Si, with one Si vacancy, along the coincidence interface of C54 TiSi2(001) with Ti-terminated TiN(111)", "series": ["Vacancies, alone or with a guest, diffusing along the coincidence interface of C54 TiSi2(001) with Ti-terminated TiN(111), in which the moving element changes", "Diffusion of P in place of Si, with one Si vacancy, along interfaces of TiSi2 (C54), in which the liner or cap changes"], "method": "Plane-wave PAW r²SCAN, at a cutoff of 510 eV, with no spin–orbit coupling, zero-point energy, tunnelling or entropy. The periodic cell has 259 sites and one defect, 12.6 Å from its images. Its size is fixed, as are the atoms at its second interface, 13.0 Å away through the TiSi2 and 9.7 Å on the other side. The perfect crystal's cell has 96 sites, and meshes that are about as dense. A learned potential proposed the defect's forms and the hops between them, some of several atoms at once, from 4.5 Å into the TiSi2, where heights are negative, to 1.0 Å beyond the interface. The guest wasn't tried on the sites of the TiN or inside that, where it may lie lower. An optimiser of ours then relaxed on r²SCAN's forces the forms that might be lowest, and the forms and saddles of the lowest routes, aiming at 0.03 eV/Å, on 4 k-points and with a Gaussian smearing of 0.25 eV. Those runs had no spin. Hops in which atoms pass from site to site in a ring round the cell, or that take an antisite about half its width from the rest of the defect, were left out. Each relaxed hop was traced from end to end, in steps that move no atom by more than about 1 Å, so a short one may have no points but its ends and its top. No frequencies were calculated. Each energy is a single point on 19 k-points, with a search for lower electronic states, extrapolated from a smearing of 0.15 eV. There the program solves a few k-points and interpolates to the rest, and the search's trials take a coarser mesh. The other methods are such single points on r²SCAN's deciding structures, on 19 k-points, scaled to their own volume of TiSi2: PBEsol (480 eV, lengths × 0.996) and RPBE (480 eV, lengths × 1.0114). Lengths, charges and moments are r²SCAN's. A route is a chain of hops that carries P on without end, at least partly along the named direction, and its migration barrier is its highest point over that defect's lowest form. A guest and its vacancy or extra atom travel together, within about half the cell's width, so routes on which they part are left out. Of the host's atoms only Si was sent from site to site, so forms and routes with antisites weren't sought, though any that turned up count. They could raise or lower the barrier. Each migration barrier counts from the lowest state in its own cell, so where the interface binds the mover it can have a higher one than the crystal and still carry more.", "known_errors": "In random cases without a gap, a second search, twice as hard and on another potential, changed the easiest direction's value by 0.03 eV on average (2% of the mean value), and by over 0.1 eV in 4 of 32, and the other direction's by 0.02 eV on average (1% of the mean value), and by over 0.1 eV in 3 of 32. In tests, mostly of metals' grain boundaries, a new search in a cell of about twice the area changed the easiest direction's value by 0.15 eV on average (8% of the mean value), and by over 0.1 eV in 7 of 12, and the other direction's by 0.13 eV on average (6% of the mean value), and by over 0.1 eV in 3 of 11. One ordered boundary or interface at 0 K isn't a real one, which is more disordered and has many routes. ", "lab_check": "This sort missed its lab check, of activation energies along wires' interfaces. Differences between liners or caps were off by 0.39 eV, or 128% of their measured size. Real liners and caps are often amorphous, and ours are crystals.", "clean_interface": {"method": "r²SCAN", "surface_cells_of_wire_and_partner": [7, 19], "angle_between_their_shortest_lattice_vectors_deg": 4.2, "wire_strain_percent": 0, "partner_principal_strains_percent": [-3.1, -3.6], "wire_thickness_A": 13.0, "partner_thickness_A": 9.7, "wire_atoms_in_a_full_layer": 21, "wire_atoms_added_at_the_interface": 0, "wires_outer_layers": [{"atoms": 21, "spacing_from_the_partners_first_layer_A": 2.31}], "pairs_across_the_interface": {"Si-N": {"shortest_A": 3.43}, "Si-Ti": {"shortest_A": 2.47, "within_3.25_A": {"pairs_per_nm2": 26.2, "mean_A": 2.76}}, "Ti-N": {"shortest_A": 3.65}, "Ti-Ti": {"shortest_A": 2.58, "within_3.84_A": {"pairs_per_nm2": 21.8, "mean_A": 3.21}}}, "work_of_separation_J_m2": 3.96, "work_of_parting_one_layer_within_the_wire_J_m2": 2.94, "doubts": ["Some of these results are doubtful; see the notes after them."], "found_by": "learned potentials' searches over translations and the number of the wire's formula units, with the lowest forms relaxed in r²SCAN. The orientation and termination were chosen, and the interface was kept sharp.", "notes_on_the_results": {"doubts": ["It has an electronic state 0.27 eV a cell below the one in which it was relaxed."]}}, "doubts": ["Some of these results are doubtful; see the notes after them."], "in_the_perfect_crystal": [{"defect": "P in place of Si, with one Si vacancy", "searched": {"PET-MAD": {"starts": 48, "forms": 21, "paths": 62}, "r²SCAN": {"forms": 9, "paths": 7}}, "forms": [{"form": "A", "P": {"neighbours_A": {"Si": [2.48, 2.64, 2.84, 2.87], "Ti": [2.49, 2.51, 2.61, 2.71, 2.77]}, "next_atom_beyond_those_A": 3.18, "Voronoi_volume_A3": 15.2, "from_the_nearest_Si_site_A": 0.06, "Bader_charge_e": -1.21}, "emptiest_Si_site_before_it_was_emptied": {"neighbours_A": {"Si": [2.52, 2.52, 2.67, 2.79, 2.79, 3.19, 3.19, 3.19, 3.19], "Ti": [2.55, 2.55, 2.74, 2.74, 2.78]}, "next_atom_beyond_those_A": 4.18, "Voronoi_volume_A3": 13.9}, "nearest_atom_to_that_site_now_A": 2.48, "P_to_that_A": 2.54, "over_the_lowest_form_eV": {"r²SCAN": 0.0}}, {"form": "B", "P": {"neighbours_A": {"Si": [2.47, 2.6, 2.73, 2.92], "Ti": [2.48, 2.51, 2.65, 2.7, 2.8]}, "next_atom_beyond_those_A": 3.16, "Voronoi_volume_A3": 14.8, "from_the_nearest_Si_site_A": 0.11, "Bader_charge_e": -1.24}, "emptiest_Si_site_before_it_was_emptied": {"neighbours_A": {"Si": [2.52, 2.52, 2.67, 2.79, 2.79, 3.19, 3.19, 3.19, 3.19], "Ti": [2.55, 2.55, 2.74, 2.74, 2.78]}, "next_atom_beyond_those_A": 4.18, "Voronoi_volume_A3": 13.9}, "nearest_atom_to_that_site_now_A": 2.52, "P_to_that_A": 2.69, "over_the_lowest_form_eV": {"r²SCAN": 0.01}}, {"form": "C", "P": {"neighbours_A": {"Si": [2.29, 2.29], "Ti": [2.48, 2.48, 2.54, 2.82, 2.84]}, "next_atom_beyond_those_A": 3.6, "Voronoi_volume_A3": 16.4, "from_the_nearest_Si_site_A": 1.47, "Bader_charge_e": -1.69}, "emptiest_Si_site_before_it_was_emptied": {"neighbours_A": {"Si": [2.52, 2.52, 2.67, 2.79, 2.79, 3.19, 3.19, 3.19, 3.19], "Ti": [2.55, 2.55, 2.74, 2.74, 2.78]}, "next_atom_beyond_those_A": 4.18, "Voronoi_volume_A3": 13.9}, "nearest_atom_to_that_site_now_A": 1.5, "P_to_that_A": 1.5, "over_the_lowest_form_eV": {"r²SCAN": 0.2}}, {"form": "D", "P": {"neighbours_A": {"Ti": [2.5, 2.5, 2.67, 2.67, 2.74], "Si": [2.53, 2.54, 2.64, 2.89, 2.89, 3.19, 3.2, 3.25, 3.25]}, "next_atom_beyond_those_A": 4.13, "Voronoi_volume_A3": 13.8, "from_the_nearest_Si_site_A": 0.06, "Bader_charge_e": -1.18}, "emptiest_Si_site_before_it_was_emptied": {"neighbours_A": {"Si": [2.52, 2.52, 2.67, 2.79, 2.79, 3.19, 3.19, 3.19, 3.19], "Ti": [2.55, 2.55, 2.74, 2.74, 2.78]}, "next_atom_beyond_those_A": 4.18, "Voronoi_volume_A3": 13.9}, "nearest_atom_to_that_site_now_A": 2.52, "P_to_that_A": 5.61, "over_the_lowest_form_eV": {"r²SCAN": 0.26}}, {"form": "E", "P": {"neighbours_A": {"Ti": [2.49, 2.5, 2.67, 2.7, 2.75], "Si": [2.53, 2.55, 2.66, 2.88, 2.93]}, "next_atom_beyond_those_A": 3.21, "Voronoi_volume_A3": 13.9, "from_the_nearest_Si_site_A": 0.03, "Bader_charge_e": -1.17}, "emptiest_Si_site_before_it_was_emptied": {"neighbours_A": {"Si": [2.52, 2.52, 2.67, 2.79, 2.79, 3.19, 3.19, 3.19, 3.19], "Ti": [2.55, 2.55, 2.74, 2.74, 2.78]}, "next_atom_beyond_those_A": 4.18, "Voronoi_volume_A3": 13.9}, "nearest_atom_to_that_site_now_A": 2.5, "P_to_that_A": 4.78, "over_the_lowest_form_eV": {"r²SCAN": 0.26}}], "main_hops": [{"hop": 1, "between_forms": ["B", "C"], "atoms_that_move_A": [["P", 1.37]], "P_at_the_top": {"neighbours_A": {"Si": [2.31, 2.56], "Ti": [2.47, 2.49, 2.54, 2.55]}, "next_atom_beyond_those_A": 3.2, "Voronoi_volume_A3": 16.1, "Bader_charge_e": -1.35}, "top_over_its_two_ends_eV": {"r²SCAN": [0.32, 0.13]}, "top_over_the_lowest_form_eV": {"r²SCAN": 0.33}}, {"hop": 2, "between_forms": ["E", "D"], "atoms_that_move_A": [["Si", 2.61]], "Si_at_the_top": {"neighbours_A": {"Si": [2.3, 2.42], "Ti": [2.51, 2.52, 2.57, 2.71]}, "next_atom_beyond_those_A": 3.19, "Voronoi_volume_A3": 16.7, "Bader_charge_e": -0.74}, "top_over_its_two_ends_eV": {"r²SCAN": [0.35, 0.36]}, "top_over_the_lowest_form_eV": {"r²SCAN": 0.61}}], "lowest_route_in_any_direction": {"hops_in_a_repeat": 12, "repeat_A": 4.78, "highest_hop": 2, "migration_barrier_eV": {"r²SCAN": 0.61, "PBEsol": 0.67, "RPBE": 0.6}}}], "at_the_interface": [{"defect": "P in place of Si, with one Si vacancy", "searched": {"PET-MAD": {"starts": 292, "forms": 379, "paths": 504}, "r²SCAN": {"forms": 96, "paths": 23, "further_tops_looked_at": 16}}, "forms": [{"form": "A", "P": {"height_A": -1.46, "neighbours_A": {"Si": [2.37], "Ti": [2.4, 2.41, 2.43, 2.46, 2.47]}, "next_atom_beyond_those_A": 2.96, "Voronoi_volume_A3": 14.0, "from_the_nearest_Si_site_A": 0.07, "moment_muB": 0.0}, "emptiest_Si_site_before_it_was_emptied": {"height_A": -1.43, "neighbours_A": {"Si": [2.4, 2.63, 2.66, 2.87, 3.03, 3.08], "Ti": [2.43, 2.48, 2.7, 2.73, 2.75]}, "next_atom_beyond_those_A": 3.74, "Voronoi_volume_A3": 14.0}, "nearest_atom_to_that_site_now_A": 1.92, "P_to_that_A": 5.41, "host_atoms_well_off_their_sites": 3, "over_the_lowest_form_eV": {"r²SCAN": 0.0}}], "main_hops": [], "lowest_route_along_[110]": "None was finished.", "lowest_route_along_the_normal_to_[110]": "None was finished."}], "no_result": "These searches give no migration barrier along the interface.", "notes_on_the_results": {"doubts": ["For P in place of Si, with one Si vacancy, at the interface: in r²SCAN and RPBE, the cell without the defect is magnetic, which may be an artefact.", "For P in place of Si, with one Si vacancy, at the interface: the final single point at its lowest form is magnetic, which lowers it by 0.14 eV in r²SCAN, and it wasn't relaxed in that state.", "At the interface a lone Si vacancy's lowest form has antisites in r²SCAN. Those weren't sought systematically beside the guest, so the pair may be only metastable, and its values don't compare with that vacancy's."]}, "run_times": ["search for forms and paths on the learned potential PET-MAD (258 atoms): 17,258 s on 16 vCPUs (AMD EPYC 9755).", "r²SCAN relaxations of forms, paths and saddles in the DFT code, 34 runs (258 atoms): 14 to 466 s each on one H100.", "force constants on the learned potential PET-MAD, from which DFT's optimiser starts, 26 runs (258 atoms): 116 to 1,156 s each on 8 vCPUs (AMD EPYC 9755).", "search for forms and paths on the learned potential PET-MAD, 20 runs (95 to 258 atoms): 1 to 3,553 s each on 8 vCPUs (AMD EPYC 9755, Intel Xeon).", "r²SCAN single point, with a search for lower electronic states, in the DFT code (258 atoms): 141 s on one H100.", "PBEsol stresses of the perfect crystal, for its lattice, in the DFT code (6 atoms): 76 s on 16 vCPUs (AMD EPYC).", "PBEsol single point, with a search for lower electronic states, in the DFT code (258 atoms): 112 s on one H100.", "RPBE stresses of the perfect crystal, for its lattice, in the DFT code (6 atoms): 59 s on 16 vCPUs (AMD EPYC).", "RPBE single point, with a search for lower electronic states, in the DFT code (258 atoms): 94 s on one H100.", "r²SCAN single point, with a search for lower electronic states, in the DFT code (259 atoms): 137 s on one H200.", "PBEsol single point, with a search for lower electronic states, in the DFT code (259 atoms): 158 s on one H200.", "RPBE single point, with a search for lower electronic states, in the DFT code (259 atoms): 99 s on one H200.", "r²SCAN relaxations of forms, paths and saddles in the DFT code, 13 runs (95 atoms): 241 to 841 s each on 8 vCPUs (AMD EPYC 9755).", "r²SCAN single point, with a search for lower electronic states, in the DFT code, 8 runs (95 to 96 atoms): 461 to 873 s each on 8 vCPUs (AMD EPYC, AMD EPYC 9755).", "PBEsol single point, with a search for lower electronic states, in the DFT code, 4 runs (95 to 96 atoms): 241 to 400 s each on 8 vCPUs (AMD EPYC, AMD EPYC 9755).", "RPBE single point, with a search for lower electronic states, in the DFT code, 4 runs (95 to 96 atoms): 206 to 449 s each on 8 vCPUs (AMD EPYC, AMD EPYC 9755)."]}